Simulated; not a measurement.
{"film": "amorphous InGaZnO₄ of low density (5.53 g/cm³)", "defect": "one H in an oxygen vacancy", "series": "Single H atoms in oxygen vacancies in amorphous InGaZnO₄ of low density (5.53 g/cm³), from site to site", "method": "Plane-wave PAW DFT in our DFT code, at the one k-point (¼, ¼, ¼) and at the film's own fixed lattice. r²SCAN found the structures, with the middle of a smooth cutoff at 330 eV in the searches and then at 540 eV. HSE06, DD-PBE0 and HISS are single points at those structures, at 510 eV. DD-PBE0 has 1/ε∞ = 0.292 of exact exchange, by the film's calculated ε∞, and HISS is a double range-separated hybrid. An even number of electrons was relaxed without spin, and then tested for a lower magnetic state in r²SCAN, but in the hybrids only at saddles with a narrow gap. \"HSE06, relaxed\" is no single point, but has each structure converged again in HSE06. At each charge DFT relaxed starting structures about the site, and for a full shell that stayed there a learned potential proposed more. The lowest form at the site was taken, which needn't be the lowest in the cell. Where hops were searched, it then settled, step by step, into any lower minimum that it reaches with its electrons kept, either over less than 0.2 eV or, if that minimum is no hop away, by a way no higher than its lowest hop. Values are for the settled form unless they say otherwise. Only forms with the H on metal were searched, and a hydroxyl beside trapped electrons may lie lower. Further electrons count as the defect's if a metal within 4.2 Å of the H has a good share of them, so their trap may be a new bond beside it. Some starts at −1 moved metals or an O by 1 to 3 Å to make room for one, and how fast such a form arises is unknown. The learned potential followed up only the first round of those starts, and only where that gave a new or lower form. A formation energy has the Fermi level at the conduction edge, counts O from ½O₂ and H from ½H₂ at rest, and has Kumagai and Oba's correction for a charge's images. A level (q/q′) is the Fermi level at which those charges tie. Levels are counted from the same method's conduction edge in the perfect cell, with its atoms at rest, so a negative one is in the gap and a positive one in the band. That edge is at Γ, from a 2×2×2 mesh. Electrons that spread over more than a quarter of the atoms are the band's, and give no value. Atoms' shares and charges, lengths and harmonic wavenumbers are r²SCAN's. A free energy adds the ideal gas and three modes for each atom that comes or goes, and no other change in the film's vibrations or edges. To see whether the glass itself had relaxed, each full shell's form was undone, with any missing O put back in the best of up to 25 holes. A form one hop away wasn't, and may include such a gain. It's the end of one of the lowest few hops, and others may end lower. In, Ga and Zn count as bonded to O within 2.65, 2.35 and 2.5 Å, and to H within 2.45, 2.2 and 2.25. A bond to O is broken or made if it passes that by 0.15 Å on both sides. Coordinates are in Å from the O, the vacant site, the H or the middle of two H.", "film's_making": "The film is modelled by 8 cubic, periodic and stoichiometric cells of 168 atoms, with no surface and no hydrogen of their own. A learned potential cooled each from a melt, at 10 K/ps from 1,900 to 700 K, in a swollen box that it then released, which left it less dense, with wider voids. r²SCAN relaxed the cells to zero pressure, though a cube keeps a shear stress of about 1 GPa, and aged them: it put a vacancy (neutral, and +2) or a proton at each O, or a hydride beside each metal atom, relaxed, undid that and relaxed again, and kept any form that was over 0.04 eV lower with no O–O or metal–metal bond. A wider search can still find lower ones. A sputtered or ALD film isn't made so, and its structure may differ.", "known_errors": "At 34 sites r²SCAN's search was repeated with twice the effort and another seed. Of their 60 forms, 49 kept their energy within 0.05 eV. Seven came out lower, by up to 0.4 eV (about 30% of r²SCAN's gap), and four higher, by up to 0.75. Forms in five compositions were relaxed again in cells eight times as large, in r²SCAN at the lower cutoff and with no new search. Some bare vacancies then gave their electrons to the band, and fell by 0.4 to 1.5 eV (30% of r²SCAN's gap or more), so the small cell can hold forms that a film wouldn't. They were all three neutral ones whose filled level lay within 0.3 eV of the conduction edge, three of 13 from there to 0.7, and seven of nine at +1 within 0.6, but none of 13 deeper forms. With electrons kept at the defect, 39 levels moved by 0.05 eV (root mean square; 4% of that gap), and 81 formation energies by 0.06, but 20 others, in which more than five atoms move over 0.5 Å, by 0.18 (15%). At the same structures, 16 r²SCAN levels differed in VASP by 0.04 eV, and 40 formation energies by 0.07 (root mean squares; 3 and 5% of the gap). From each method's conduction edge, 29 levels lay on average 0.57 eV higher in r²SCAN than in the RPA with G₀W₀'s edge, and 0.40 higher in HSE06 (19 and 14% of G₀W₀'s gap). DD-PBE0's and HISS's differed from the RPA's by 2 and 5% of it (root mean squares), though their gaps are 17% wider. Those tests were made before starts that rearrange the film were added at −1. With about twice the starts, that form's energy then stayed within 0.05 eV at 11 of 16 sites, fell at two, by up to 0.7 eV (about half of r²SCAN's gap), and rose at three, by up to 0.5. In cells eight times as large, 20 forms with two electrons trapped beside one H were relaxed again too. Five of the nine whose filled level lay over r²SCAN's conduction edge or within 0.3 eV of it gave them to the band, but none of 11 deeper ones. With their electrons kept, their levels moved by 0.05 eV (root mean square; 3% of r²SCAN's gap). ", "lab_check": "We found no measured thermodynamic level or formation energy of this defect in an amorphous film, so those and their trends with composition are unchecked. In crystalline ZnO, r²SCAN makes H on an O site a shallow donor, as is observed. Five of hydrogen's harmonic wavenumbers in crystalline ZnO and In₂O₃ were 5.3% from measured ones in r²SCAN (root mean square, with the stretches' anharmonicity taken out), which just misses our bar of 5%. This defect's two were 8% low and 5% high. HSE06's gap of amorphous InGaZnO₄ is 21% under measured ones, and DD-PBE0's and HISS's are 8 to 9% over.", "cell": {"atoms": "In24 Ga24 Zn24 O96", "side_Å": 13.09, "film's_density_g/cm³": 5.53}, "site": "cell 5, site 166 (GaZn3), an O that was chosen at random, apart from its cell's others", "that_O_in_the_perfect_film": {"its_metals_(and_how_many_O_each_has)": "Ga at 1.91 Å (5 O), Zn at 2.01 Å (4 O), Zn at 2.03 Å (4 O), Zn at 2.19 Å (5 O)", "Bader_charge_e": -1.29, "electron's_potential_energy_over_the_mean_at_O_eV": -0.23, "atoms_within_3.5_Å_xyz": "O 0.00 0.00 0.00; Ga 0.66 -0.22 1.78; Zn -0.28 -1.86 -0.71; Zn -0.96 1.65 0.69; Zn 0.90 1.10 -1.66; O 2.53 0.45 1.22; O -1.19 -0.80 2.51; O 0.13 1.46 2.51; O -2.82 0.94 0.54; O 0.26 0.03 -3.13; O 1.88 2.53 -0.72; Zn -2.86 -0.73 1.41; O 1.33 -2.41 -1.82; O 0.19 -3.33 0.49; O -1.54 -2.03 -2.24"}, "cell's_gap_eV": {"r²SCAN": 1.24, "HSE06": 2.42, "DD-PBE0": 3.53, "HISS": 3.3, "HSE06, relaxed": 2.49}, "calculated_static_permittivity_in_the_correction": 11.0, "charges": [{"charge": "+1", "starting_structures": "28", "hydrogen_is": "H on metal", "hydrogen": [{"nearest_O_Å": 2.641, "its_metals": "Ga at 1.72 Å (4 O), Zn at 1.78 Å (3 O)", "Bader_charge_e": -0.45}], "from_the_chosen_site_Å": 0.38, "film's_change": {"furthest_move": "Zn by 1.41 Å", "move_over_0.5_Å": "2 Zn", "bonds_broken": "1 Zn–O", "bonds_made": "2 Zn–O"}, "atoms_within_3.5_Å_xyz": "H 0.00 0.00 0.00; Ga 0.66 -0.42 1.53; Zn -0.86 1.47 0.51; O 0.16 1.26 2.32; O 2.50 0.21 0.88; O -1.14 -1.02 2.24; Zn 0.97 1.18 -2.34; O -2.69 0.71 0.26; Zn -2.81 -0.97 1.09; O 1.91 2.33 -1.05; O 0.25 -0.28 -3.31; O 1.70 -1.71 2.36; O -1.03 3.22 -0.07", "H's_wavenumbers_cm⁻¹": [1322, 1070, 734], "formation_energy_eV": {"r²SCAN": 2.91, "HSE06": 2.98, "DD-PBE0": 3.47, "HISS": 3.55, "HSE06, relaxed": 3.02}, "of_which_the_images'_correction_in_r²SCAN_eV": 0.11, "to_add_for_a_free_energy_eV": {"for its H, against 0.05 bar of H₂": {"100 °C": 0.31}, "note": "Those two gases can't be in equilibrium together. In H₂, water sets a far lower potential for O, which wasn't calculated."}}, {"charge": "0", "starting_structures": "10, of which 9 gave electrons to the conduction band", "hydrogen_is": "H on metal", "hydrogen": [{"nearest_O_Å": 2.503, "its_metals": "Zn at 1.61 Å (3 O), In at 2.13 Å (4 O)", "Bader_charge_e": -0.45}], "trapped_electrons": {"of_the_highest_filled_level": "Ga with 4 O has 21% (and gains 0.34 e), Zn with 3 O has 13% (and gains 0.18 e)", "closest_of_those_metals": "Ga–Zn at 2.76 Å, against 2.71 in the perfect film"}, "from_the_chosen_site_Å": 2.62, "film's_change": {"furthest_move": "Zn by 1.32 Å", "move_over_0.5_Å": "3 Zn and 1 O", "bonds_broken": "1 Zn–O", "bonds_made": "2 Zn–O"}, "trapped_electrons'_Kohn–Sham_level_eV": {"r²SCAN": 0.13, "HSE06": -0.24, "DD-PBE0": -1.14, "HISS": -0.62}, "formation_energy_eV": {"r²SCAN": 3.99, "HSE06": 3.94, "DD-PBE0": 4.01, "HISS": 4.28}}, {"charge": "−1", "starting_structures": "62, of which 29 gave electrons to the conduction band, 4 went to another place or bonding and 3 trapped their charge elsewhere in the film", "hydrogen_is": "H on metal", "hydrogen": [{"nearest_O_Å": 2.738, "its_metals": "Zn at 1.69 Å (3 O), Zn at 1.69 Å (3 O)", "Bader_charge_e": -0.45}], "trapped_electrons": {"of_the_highest_filled_level": "Zn with 3 O has 20% (and gains 0.50 e), Zn with 3 O has 17% (and gains 0.41 e), In with 4 O has 5% (and gains 0.16 e)", "closest_of_those_metals": "Zn–Zn at 2.52 Å, against 3.53 in the perfect film"}, "from_the_chosen_site_Å": 1.09, "film's_change": {"furthest_move": "Zn by 1.01 Å", "move_over_0.5_Å": "3 Zn and 3 O", "bonds_broken": "3 Zn–O", "bonds_made": "2 Zn–O"}, "atoms_within_3.5_Å_xyz": "H 0.00 0.00 0.00; Zn -1.17 0.70 0.99; Zn 0.41 0.28 -1.62; O 2.21 -0.49 1.55; Ga 0.58 -1.08 2.49; O -1.17 2.54 0.68; O -0.12 0.59 2.91; O -0.44 2.00 -2.21; O 2.23 2.09 -0.46; O -2.93 -0.14 0.98; O -0.08 -0.99 -2.98; O 2.29 -0.51 -2.16; In 0.47 3.17 -0.29; Ga 2.81 1.26 1.09; O -2.67 0.26 -1.98; Zn -0.84 -3.22 -0.44; O 0.98 -3.02 -1.09", "H's_wavenumbers_cm⁻¹": [1533, 927, 550], "trapped_electrons'_Kohn–Sham_level_eV": {"r²SCAN": -0.06, "HSE06": -0.55, "DD-PBE0": -1.47, "HISS": -0.94, "HSE06, relaxed": -0.65}, "formation_energy_eV": {"r²SCAN": 4.15, "HSE06": 3.81, "DD-PBE0": 3.43, "HISS": 3.82, "HSE06, relaxed": 3.76}, "of_which_the_images'_correction_in_r²SCAN_eV": 0.11, "to_add_for_a_free_energy_eV": {"note": "Those two gases can't be in equilibrium together. In H₂, water sets a far lower potential for O, which wasn't calculated."}}], "level_(+1/−1)_from_the_conduction_edge_eV": {"r²SCAN": 0.62, "HSE06": 0.41, "DD-PBE0": -0.02, "HISS": 0.13, "HSE06, relaxed": 0.37}, "stable_charge_at_the_conduction_edge,_before_any_hop": {"r²SCAN": "+1", "HSE06": "+1", "DD-PBE0": "−1", "HISS": "+1", "HSE06, relaxed": "+1"}, "those_methods_agree_on_it": false, "formation_energy_of_this_site's_vacancy_with_no_H,_before_any_settling_elsewhere,_by_charge_eV": {"+2": {"r²SCAN": 3.32, "HSE06": 3.58, "DD-PBE0": 4.51, "HISS": 4.45, "HSE06, relaxed": 3.64}, "0": {"r²SCAN": 3.89, "HSE06": 3.8, "DD-PBE0": 3.9, "HISS": 4.24, "HSE06, relaxed": 3.78}}, "energy_of_filling_it_from_H₂,_for_each_H,_with_electrons_at_the_conduction_edge_eV": {"from charge 0 to +1": {"r²SCAN": -0.98, "HSE06": -0.81, "DD-PBE0": -0.43, "HISS": -0.69, "HSE06, relaxed": -0.76}, "from charge +2 to +1": {"r²SCAN": -0.41, "HSE06": -0.59, "DD-PBE0": -1.04, "HISS": -0.89, "HSE06, relaxed": -0.62}}, "notes": ["At charge 0, in r²SCAN, HSE06 and relaxed HSE06, the highest filled level lies over the conduction edge or within 0.6 eV of it, so in a larger cell the band may take its electrons.", "At charge 0, relaxing in HSE06 led to another structure, with a move of 0.7 Å, so that has no value.", "At charge −1, in r²SCAN, the highest filled level lies over the conduction edge or within 0.3 eV of it, so in a larger cell the band may take its electrons.", "At charge −1, a start whose charge was trapped further off, and so doesn't count as this defect's, lay 0.4 eV lower in the search."], "note_on_the_runs": "A run of rough relaxations has up to four, with the time of all and the steps of the longest.", "run_times": ["rough r²SCAN relaxations of a search, in our DFT code, 13 runs (168 atoms): 53 to 494 s each on 8 vCPUs (AMD EPYC, Intel Xeon).", "relaxations with a learned potential, and not DFT, 2 runs (168 atoms): 5 to 6 s each on one shared H100.", "rough r²SCAN relaxations of a search, in our DFT code, 31 runs (168 atoms): 102 to 2,832 s each on 4 vCPUs (AMD EPYC, Intel Xeon).", "r²SCAN relaxation and single point, in our DFT code, 6 runs (168 atoms): 213 to 734 s each on 8 vCPUs (AMD EPYC, Intel Xeon).", "single points in HSE06, DD-PBE0, HISS, with the search for lower states, in our DFT code, 2 runs (168 atoms): 41 to 47 s each on one H200.", "HSE06 relaxation and single point, in our DFT code, 2 runs (168 atoms): 20 to 25 s each on one H200.", "r²SCAN force constants by finite differences, in our DFT code, 3 runs (168 atoms): 238 to 632 s each on 8 vCPUs (AMD EPYC, Intel Xeon).", "single points in HSE06, DD-PBE0, HISS, with the search for lower states, in our DFT code, 2 runs (168 atoms): 45 to 144 s each on one H100.", "HSE06 relaxation and single point, in our DFT code, 2 runs (168 atoms): 24 to 67 s each on one H100.", "the molecule O₂ in each method, in our DFT code (2 atoms): 229 s on 8 vCPUs (AMD EPYC).", "the molecule H₂ in each method, in our DFT code (2 atoms): 53 s on one H200.", "single points in r²SCAN, HSE06, DD-PBE0, HISS, with the search for lower states, in our DFT code (168 atoms): 127 s on one H200.", "single points in HSE06, with the search for lower states, in our DFT code (168 atoms): 36 s on one H200."]}